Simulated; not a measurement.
{"material": "amorphous SiO₂/largely crystalline HfO₂ with an oxide layer of 75% Po and 25% Ta", "family": "dipole layers between amorphous silica and largely crystalline hafnia", "design": {"dopant": "Po", "codopant": "Ta", "share": 25}, "added_cations_1e14_per_cm2": {"Po": 5.44, "Ta": 1.81}, "method": "Learned potentials made this structure. NEP89 quenched the two films, and PET-MAD relaxed them, and then, with every mass set to 25 u, melted the middle of the stack at 5000 K, held it at 3200 K for 4.5 ps, cooled it to 1400 K in 9 ps and then to 100 K, and relaxed it. r²SCAN at 500 eV (PAW, Γ point, dipole correction) then relaxed it for up to 12 steps, towards 0.12 eV/Å. Atoms tagged 0 stayed where the potentials put them, and those tagged 2 moved as one body. The undoped stacks' and crystalline oxides' values were calculated beforehand in the DFT code, with the same PAW files. A threshold shift is the vacuum step of a blank, which is the same stack with a layer of HfO₂, less this stack's.", "check_against_measurements": "This method missed its check: for six elements, differences between mean shifts were 0.32 V off, where 0.25 was allowed and predicting no change gives 0.44. That supports a large change's direction, and not its size. The other quantities are unchecked. No measured shift was compared for Po.", "limits": "There is no silicon channel, gate metal or fixed charge, and the layer was put at the interface by hand. The potentials have no explicit long-range electrostatics. PET-MAD's energies favour large dipoles more than r²SCAN's do, so it probably exaggerates differences between layers. The slab's free faces can set its gap. The melt's height is fixed by an assumed volume for each oxide, which the added thickness mostly repeats.", "note": "This is one small glass. Its step scatters from glass to glass by 0.6 to 1.2 V, depending on the layer, so only the mean of many is a prediction. A state's shares are as the DFT code divides it among the atoms, and another division would give other shares.", "zero_of_the_shifts": "The blank only adds HfO₂ to HfO₂, which should shift nothing, yet its vacuum step lies 0.26 ± 0.05 V from that of the stack with no layer, for an unknown cause. So the zero of these shifts is unsure by about that much, and those from the blank were mostly more negative than the measured ones.", "threshold_shift_of_all_cells_V": {"mean": -0.857, "standard_error": 0.063, "cells": 126, "mean_from_the_stack_with_no_layer": -0.587}, "left_out_of_the_mean_because": "the gap was under 0.2 eV", "r2SCAN": {"vacuum_step_hafnia_less_silica_eV": 0.771, "slab_gap_eV": 0.014, "highest_filled_state_shares": {"O": 0.95, "Si": 0.0, "Hf": 0.04, "Ta": 0.0, "Po": 0.0}, "lowest_empty_state_shares": {"O": 0.43, "Si": 0.03, "Hf": 0.0, "Ta": 0.0, "Po": 0.55}, "threshold_shift_V": -2.33, "largest_force_left_eV_per_angstrom": 0.119, "dopants": {"Po": {"effective_coordination_number": 3.57, "oxygen_bond_angstrom": 2.099, "share_of_its_oxygens_on_Si": 0.55, "share_of_its_oxygens_on_Hf": 0.4}, "Ta": {"effective_coordination_number": 5.51, "oxygen_bond_angstrom": 1.978, "share_of_its_oxygens_on_Si": 0.17, "share_of_its_oxygens_on_Hf": 0.67}}, "Si_O_Si_bridges": 42, "oxygens_on_one_Si": 13, "O_O_bonds": 0}, "structure_from_the_learned_potentials": {"cell_angstrom": [10.5, 10.5, 30.0], "elements": "O O Si O O O O Si Si O O Si O O O Si O O Si Si Si O O Si O O O Si O O Si Si O O O O O Si Si O O O Si Si O O Si O O Si O O O O O O O O O Si O Si Si O O O O Si Si O O Si O Hf O Hf O Hf Hf O O Hf Hf O O O O Hf O O O O O O O Hf O Hf O Hf O Hf O O Hf O O Hf O O O Hf O Hf O O O O O Hf O O O Hf O O O O Hf Hf O Hf Hf Hf O O O Hf O O O O O Hf Ta O O O Po O O O O O O O O O O O Po Po Po O Po Ta O O Po", "tags": "0111010001010011100100100000110011000100101011101110101000011010111101111122111211212222112221121111121221112222222211111211121212211212222112221111111111111111111111111", "positions_angstrom": [[2.293, 9.936, 7.402], [7.895, 0.652, 9.961], [2.399, 0.139, 13.776], [2.481, 5.978, 10.498], [10.026, 10.475, 7.607], [8.111, 4.563, 19.032], [7.614, 9.796, 6.298], [3.198, 8.731, 6.807], [0.568, 2.601, 8.875], [3.815, 0.636, 12.923], [9.346, 1.275, 5.51], [4.59, 10.058, 12.031], [1.461, 1.271, 8.882], [9.196, 4.045, 5.641], [1.503, 10.39, 12.367], [6.619, 6.309, 9.971], [7.208, 7.471, 14.519], [6.15, 9.936, 8.454], [1.002, 10.329, 8.301], [7.57, 4.345, 11.892], [3.392, 6.002, 7.683], [3.493, 7.612, 7.96], [2.132, 4.299, 14.606], [0.441, 7.893, 6.007], [5.853, 1.203, 6.492], [0.282, 7.858, 7.649], [1.754, 5.787, 7.75], [6.083, 5.442, 6.949], [7.294, 7.766, 10.246], [5.51, 0.319, 10.93], [0.398, 6.431, 8.459], [9.341, 2.633, 6.43], [7.605, 5.079, 10.442], [3.748, 3.899, 11.187], [2.081, 8.043, 5.735], [0.166, 2.857, 7.333], [4.703, 9.292, 6.326], [2.895, 4.509, 9.942], [6.062, 10.117, 6.837], [10.09, 9.16, 5.426], [2.689, 6.702, 15.278], [6.029, 2.026, 8.953], [3.381, 5.374, 14.739], [9.2, 10.286, 6.202], [1.036, 9.485, 9.783], [1.54, 3.708, 9.569], [1.873, 9.296, 11.233], [9.614, 5.577, 7.863], [9.34, 0.376, 11.871], [4.76, 4.977, 11.963], [9.852, 2.372, 9.917], [6.267, 6.156, 8.392], [2.702, 8.877, 17.12], [4.55, 5.86, 6.482], [3.49, 9.226, 11.11], [10.116, 6.56, 5.495], [7.469, 5.895, 6.176], [5.995, 3.833, 6.953], [8.076, 2.392, 7.41], [6.304, 0.575, 9.595], [5.598, 9.172, 12.963], [9.087, 5.544, 6.287], [8.851, 1.614, 10.941], [3.85, 4.76, 8.653], [1.299, 7.888, 11.846], [9.845, 3.445, 17.0], [5.286, 6.114, 10.911], [1.131, 6.37, 11.316], [6.465, 2.39, 7.435], [8.229, 2.852, 11.806], [0.09, 6.568, 10.025], [8.458, 6.855, 13.694], [0.973, 10.212, 14.906], [8.115, 0.633, 20.415], [4.651, 0.505, 22.565], [8.143, 1.767, 24.144], [1.079, 2.222, 18.898], [1.164, 6.083, 20.458], [1.61, 8.345, 15.753], [6.389, 2.918, 24.573], [6.382, 7.032, 20.467], [7.437, 0.609, 17.181], [9.889, 4.353, 23.041], [10.321, 2.661, 14.377], [4.65, 5.755, 22.559], [9.896, 0.477, 24.518], [1.139, 0.511, 22.56], [4.645, 7.015, 24.141], [9.815, 1.87, 20.615], [2.821, 4.554, 20.846], [9.898, 8.168, 24.571], [8.146, 8.483, 22.757], [4.648, 8.482, 22.752], [6.464, 9.917, 20.982], [10.196, 8.303, 16.791], [4.644, 1.767, 24.144], [8.351, 10.037, 18.707], [4.648, 6.018, 20.336], [4.536, 9.88, 18.888], [6.463, 3.353, 19.235], [1.187, 4.661, 18.924], [1.14, 1.768, 24.142], [2.924, 7.126, 20.807], [1.14, 3.235, 22.751], [1.142, 7.018, 24.137], [8.51, 7.256, 18.451], [1.03, 10.009, 18.895], [9.858, 3.38, 19.228], [6.399, 0.477, 24.515], [4.642, 3.229, 22.749], [2.892, 5.726, 24.503], [9.896, 9.605, 23.044], [8.138, 5.761, 22.56], [2.891, 4.348, 23.038], [8.14, 3.234, 22.753], [1.134, 5.758, 22.557], [8.218, 5.378, 12.981], [4.581, 4.226, 19.014], [6.39, 4.544, 20.919], [10.014, 8.616, 19.152], [4.258, 7.018, 18.69], [2.893, 8.165, 24.569], [3.119, 1.897, 20.233], [4.733, 0.46, 20.442], [9.952, 4.601, 20.883], [6.393, 5.726, 24.517], [9.823, 7.173, 20.642], [6.393, 8.167, 24.574], [3.044, 8.509, 19.105], [6.398, 9.601, 23.046], [8.151, 0.51, 22.562], [1.15, 0.746, 20.386], [8.066, 6.092, 20.407], [6.391, 4.352, 23.043], [1.176, 7.452, 18.96], [9.89, 2.919, 24.571], [2.893, 0.476, 24.511], [8.144, 7.015, 24.145], [2.892, 2.917, 24.569], [5.598, 1.886, 17.846], [9.868, 9.848, 20.883], [1.145, 8.485, 22.747], [9.889, 5.727, 24.513], [2.896, 9.601, 23.044], [8.459, 7.476, 16.572], [8.099, 2.026, 18.699], [2.256, 1.698, 14.408], [2.861, 9.895, 20.909], [5.451, 8.913, 15.053], [5.852, 0.318, 15.583], [7.023, 2.798, 16.116], [4.557, 4.66, 15.61], [9.52, 6.678, 14.901], [9.07, 0.8, 16.106], [3.986, 5.618, 13.212], [3.068, 2.864, 17.294], [6.048, 4.097, 12.405], [3.107, 9.299, 14.449], [7.274, 8.98, 16.557], [9.032, 7.926, 12.593], [8.933, 8.946, 10.889], [8.506, 4.085, 15.605], [4.719, 2.56, 16.089], [6.306, 1.855, 20.502], [1.347, 3.239, 13.136], [2.72, 3.435, 19.141], [0.675, 5.256, 12.348], [7.694, 5.67, 16.578], [0.474, 1.461, 16.073]]}, "structure_after_r2SCAN": {"cell_angstrom": [10.5, 10.5, 30.0], "elements": "O O Si O O O O Si Si O O Si O O O Si O O Si Si Si O O Si O O O Si O O Si Si O O O O O Si Si O O O Si Si O O Si O O Si O O O O O O O O O Si O Si Si O O O O Si Si O O Si O Hf O Hf O Hf Hf O O Hf Hf O O O O Hf O O O O O O O Hf O Hf O Hf O Hf O O Hf O O Hf O O O Hf O Hf O O O O O Hf O O O Hf O O O O Hf Hf O Hf Hf Hf O O O Hf O O O O O Hf Ta O O O Po O O O O O O O O O O O Po Po Po O Po Ta O O Po", "tags": "0111010001010011100100100000110011000100101011101110101000011010111101111122111211212222112221121111121221112222222211111211121212211212222112221111111111111111111111111", "positions_angstrom": [[2.293, 9.936, 7.402], [7.926, 0.668, 9.926], [2.382, 0.055, 13.692], [2.524, 5.954, 10.492], [10.026, 10.475, 7.607], [7.948, 4.428, 18.752], [7.614, 9.796, 6.298], [3.198, 8.731, 6.807], [0.568, 2.601, 8.875], [3.843, 0.564, 12.883], [9.346, 1.275, 5.51], [4.608, 10.009, 11.959], [1.461, 1.271, 8.882], [9.196, 4.045, 5.641], [1.539, 10.38, 12.248], [6.603, 6.208, 9.968], [7.283, 7.343, 14.307], [6.15, 9.936, 8.454], [1.002, 10.329, 8.301], [7.532, 4.23, 11.811], [3.392, 6.002, 7.683], [3.493, 7.612, 7.96], [2.116, 4.192, 14.542], [0.441, 7.893, 6.007], [5.853, 1.203, 6.492], [0.282, 7.858, 7.649], [1.754, 5.787, 7.75], [6.083, 5.442, 6.949], [7.35, 7.592, 10.266], [5.563, 0.31, 10.922], [0.398, 6.431, 8.459], [9.341, 2.633, 6.43], [7.505, 4.886, 10.332], [3.745, 3.839, 11.172], [2.081, 8.043, 5.735], [0.166, 2.857, 7.333], [4.703, 9.292, 6.326], [2.904, 4.486, 9.94], [6.062, 10.117, 6.837], [10.09, 9.16, 5.426], [2.663, 6.611, 15.225], [6.029, 2.026, 8.953], [3.346, 5.276, 14.71], [9.2, 10.286, 6.202], [1.076, 9.444, 9.724], [1.552, 3.697, 9.556], [1.902, 9.252, 11.153], [9.614, 5.577, 7.863], [9.467, 0.423, 11.846], [4.751, 4.91, 11.961], [9.854, 2.414, 9.912], [6.267, 6.156, 8.392], [2.567, 8.849, 16.908], [4.55, 5.86, 6.482], [3.523, 9.217, 10.999], [10.116, 6.56, 5.495], [7.469, 5.895, 6.176], [5.995, 3.833, 6.953], [8.076, 2.392, 7.41], [6.342, 0.582, 9.586], [5.606, 9.068, 12.85], [9.087, 5.544, 6.287], [8.886, 1.587, 10.916], [3.85, 4.76, 8.653], [1.403, 7.846, 11.822], [9.738, 3.287, 16.779], [5.28, 6.043, 10.917], [1.165, 6.334, 11.306], [6.465, 2.39, 7.435], [8.175, 2.754, 11.784], [0.128, 6.522, 10.022], [8.56, 6.679, 13.577], [0.948, 10.141, 14.755], [7.956, 0.512, 20.162], [4.485, 0.372, 22.28], [7.977, 1.633, 23.859], [0.898, 2.089, 18.601], [0.993, 5.965, 20.184], [1.501, 8.241, 15.571], [6.223, 2.784, 24.288], [6.229, 6.894, 20.201], [7.298, 0.5, 16.938], [9.723, 4.219, 22.757], [10.305, 2.586, 14.218], [4.484, 5.621, 22.274], [9.73, 0.343, 24.233], [0.974, 0.377, 22.276], [4.479, 6.881, 23.856], [9.657, 1.76, 20.357], [2.669, 4.423, 20.557], [9.733, 8.034, 24.286], [7.98, 8.349, 22.473], [4.482, 8.348, 22.468], [6.301, 9.796, 20.675], [10.039, 8.248, 16.528], [4.478, 1.633, 23.859], [8.184, 9.909, 18.444], [4.506, 5.86, 20.079], [4.423, 9.736, 18.623], [6.296, 3.226, 18.958], [1.023, 4.532, 18.656], [0.975, 1.634, 23.858], [2.779, 6.986, 20.507], [0.974, 3.101, 22.466], [0.976, 6.884, 23.853], [8.369, 7.112, 18.198], [0.812, 9.94, 18.572], [9.688, 3.254, 18.986], [6.234, 0.343, 24.231], [4.477, 3.095, 22.464], [2.727, 5.592, 24.218], [9.73, 9.471, 22.76], [7.973, 5.627, 22.276], [2.726, 4.214, 22.754], [7.975, 3.1, 22.468], [0.969, 5.624, 22.273], [8.284, 5.256, 12.808], [4.406, 4.097, 18.706], [6.207, 4.43, 20.616], [9.852, 8.514, 18.89], [4.158, 6.92, 18.423], [2.727, 8.031, 24.284], [2.937, 1.77, 19.957], [4.585, 0.352, 20.175], [9.778, 4.507, 20.593], [6.228, 5.592, 24.232], [9.674, 7.063, 20.375], [6.227, 8.033, 24.29], [2.9, 8.403, 18.875], [6.233, 9.467, 22.762], [7.985, 0.376, 22.277], [0.97, 0.618, 20.116], [7.94, 5.953, 20.145], [6.226, 4.218, 22.758], [1.028, 7.346, 18.679], [9.725, 2.785, 24.286], [2.727, 0.342, 24.226], [7.979, 6.881, 23.86], [2.726, 2.783, 24.284], [5.414, 1.724, 17.633], [9.719, 9.734, 20.596], [0.98, 8.351, 22.462], [9.724, 5.593, 24.228], [2.73, 9.467, 22.759], [8.348, 7.332, 16.334], [7.936, 1.894, 18.439], [2.254, 1.618, 14.319], [2.689, 9.764, 20.594], [5.349, 8.77, 14.897], [5.684, 0.171, 15.412], [6.893, 2.652, 15.935], [4.509, 4.526, 15.557], [9.542, 6.392, 14.828], [8.975, 0.693, 15.897], [3.969, 5.553, 13.196], [2.87, 2.66, 17.028], [6.035, 4.035, 12.418], [3.084, 9.168, 14.294], [7.135, 8.836, 16.298], [9.288, 7.734, 12.566], [8.733, 8.959, 11.087], [8.364, 3.916, 15.422], [4.546, 2.417, 15.9], [6.15, 1.747, 20.245], [1.357, 3.144, 13.076], [2.549, 3.305, 18.882], [0.734, 5.181, 12.309], [7.558, 5.51, 16.325], [0.362, 1.365, 15.968]]}, "run_times": ["melt and quench of 2 cells with the learned potential PET-MAD, 64 runs (169 atoms): 2,143 to 4,948 s each on 4 vCPUs (AMD EPYC, Intel Xeon).", "r²SCAN relaxation, 128 runs (169 atoms): 543 to 2,041 s each on 16 vCPUs (AMD EPYC, Intel Xeon).", "HSE06 single point, 4 runs (169 atoms): 779 to 1,603 s each on 16 vCPUs (AMD EPYC)."]}